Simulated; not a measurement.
{"defect": "a vacancy of O", "place": "9.5 Å from the electrode's outer plane at interface 2, in the amorphous Al₂O₃", "stack": "amorphous Al₂O₃ between W(110) electrodes with 6.2 more O per nm²", "series": ["A vacancy of O, in a stack of amorphous Al₂O₃ between W(110) electrodes with 6.2 more O per nm², by its depth", "A vacancy of O in the middle of the oxide, for amorphous Al₂O₃ between electrodes, by the electrode"], "model": "The clean cell has 259 atoms and an area of 114 Å², with sides of 10.4 and 11.0 Å. It repeats the electrode and the oxide with no vacuum, so it's a shorted capacitor with two interfaces, whose outer planes of metal are 19.1 Å apart. The electrode is 5 atomic planes of bcc W(110). It has r²SCAN's lattice. The oxide has 7 O atoms beyond its formula for each interface. So thin a glass lies partly in layers along the electrodes. The learned potential PET-MAD melted the oxide and cooled it over 19 ps to its bulk's density, with springs that kept the electrode whole and the layers from mixing. r²SCAN took the lowest of 3 such stacks, tried 14 local disturbances on it (none of the last round lowered it by over 0.06 eV), and relaxed its atoms and period. It is one model, and a real interface has many structures. A barrier comes from a straight line through the oxide's inner potentials, extended towards the metal, though in a glass they can bend. ", "method": "Plane-wave PAW DFT, with waves that fade out about a cutoff of 510 eV and end at 561, a shifted 2×2×1 k-mesh and 0.2 eV of Gaussian smearing, extrapolated to none. The meta-GGA r²SCAN and the screened hybrid HSE06 each relaxed all the atoms, and the meta-GGA LAK is a single point on r²SCAN's structures. Each functional's last run had a search for lower electronic states, and a free spin unless a note says otherwise. A hybrid gives the oxide the widest gap of these, and is the least suited to the metal. The learned potential PET-MAD relaxed 15 starts at this site. r²SCAN relaxed 3 of the resulting forms and the unrelaxed site, and then the lowest with its ions moved as for a higher and a lower charge. HSE06 began from r²SCAN's lowest, from any near rival of another charge, from the unrelaxed site, and with those moves if a level lay near the Fermi level. Before r²SCAN's lowest form was chosen, another learned potential relaxed 64 distortions of the best so far, which gave no new form to try. The lattice is the clean stack's. Every formation energy includes r²SCAN's step to a 4×4×1 mesh, which is +0.00 eV. The oxide's band edges are its bulk's in the same functional, lined up by the potential at its inner atoms. A glass's lie in the tails of its bands. The cell is neutral, so any charge on the defect comes from the electrodes, whose Fermi level sets it. Every value is for this cell's 8.8 × 10¹³ defects per cm², with no correction to a lone defect. Inside the oxide that density favours smaller charges, lowers a positive defect's levels and raises a negative one's. No value has vibrations or temperature.", "known_errors": "Against 10 measured barriers for electrons, in stacks with stoichiometric interfaces, HSE06 was 1.34 eV off on average (42% of their size), mostly too low. That failed our check, as it did no better between like cases than predicting no change. Against 8 measured barriers for electrons, in stacks with oxidised interfaces, HSE06 was 0.80 eV off on average (25% of their size), mostly too low. That failed our check, as it did no better between like cases than predicting no change. A defect's shift of the barrier had the measured sign in 9 of 9 cases in HSE06, as a median over sites, though 7 of those medians were under 0.1 eV. No formation energy or size of a shift was checked. Where this model's barriers differ from a real gate's, a defect inside the oxide can take another charge there, and its energy differs by about its charge times that. In r²SCAN, doubling the cell's area (at one k-point) lowered the formation energies of charged defects inside the oxide by 0.07 to 0.21 eV in HfO₂ (four cases, averaging 3.5% of their mean size) and by 0.4 to 0.5 eV in SiO₂ (three, 23%). It moved two in amorphous Al₂O₃ by −0.1 and +0.7 eV, the second of which had rebuilt the small cell's glass, and two at an interface by up to 0.06 eV. A harder search, from other random starts, agreed within 0.02 eV in 22 of 23 sampled cases, and lowered one O vacancy in a glass by 1.4 eV (23%). Both used only PET-MAD. Further starts from another learned potential lowered 5 of 50 cases by over 0.1 eV, by a median of 0.4 eV (19%) and up to 4.8, and the method says whether this case had those. No search annealed, so a lower form can still be missed, above all in a glass.", "notes": ["In LAK the program warned that some Bader basins are unstable, as they can be in a metal, so those atoms' charges are less sure."], "conventions": "A formation energy exchanges atoms with O₂ molecules. Edges and peaks count from the Fermi level, and the near atoms' places from the defect, with z rising through the oxide from interface 1 to 2. The barrier runs from the Fermi level to the oxide's conduction edge, and HSE06's is for its own relaxed stack. The bands' shift fades towards a far electrode because the two are shorted. A peak is one in the density of Kohn–Sham states on the oxide's atoms near the defect, between −5 and +2.8 eV, and isn't a charge transition level. An orbital of both spins that lay wholly on those atoms would count as two states. The defect's charge state counts from the clean site, and is inferred from the count of electrons, the spin and the electrode's gain of Bader electrons, where those agree. Other charge states are given if they were found within 0.7 eV in r²SCAN, or 0.35 in HSE06. The electrode's gain is a tenth to four fifths of the charge, since the oxide's polarisation offsets part of it, and its outer layer can take part. The energy of moving this site's O atom elsewhere is the vacancy's formation energy plus that of the O in its new place, in a separate cell with r²SCAN's structure, so the two don't interact. A negative scavenging energy means that the electrode's interior would take it. An O that is added at the interface often takes another's site and pushes that one along it or into the oxide, so its energy depends on this model's structure.", "the_site_in_the_clean_stack_in_r²SCAN": [{"atom": "O123", "bonds_angstrom": ["Al 1.76", "Al 1.76", "Al 2.07"], "bader_charge": -1.71}], "formation_energy_eV": {"HSE06": 5.84, "LAK": 5.99, "r²SCAN": 6.09}, "inferred_charge_state": {"HSE06": "0", "LAK": "0", "r²SCAN": "0"}, "scavenging_energies_eV": {"between the electrode's inner atoms": {"HSE06": 6.6, "LAK": 6.77, "r²SCAN": 6.46}}, "moving_its_O_to_the_nearer_interface_eV": {"HSE06": 1.95, "LAK": 2.01, "r²SCAN": 1.99}, "agreement_of_the_functionals": {"formation_energy": "the same sign in all, with a spread of 0.25 eV, or 4% of its mean size"}, "relaxed_structure": {"HSE06": {"bonds_angstrom": {"Al137": {"O100": 1.83, "O176": 1.85, "O189": 1.93, "Al187": 2.79}, "Al187": {"O143": 1.82, "O203": 1.89, "O152": 1.97, "O144": 2.11, "Al137": 2.79}, "Al108": {"O199": 1.68, "O94": 1.8, "O100": 1.81, "O243": 1.86}}, "distances_across_the_vacancy_angstrom": {"Al137–Al108": {"now": 2.93, "clean": 2.69}, "Al137–Al187": {"now": 2.79, "clean": 3.23}, "Al187–Al108": {"now": 3.76, "clean": 3.43}}, "new_bonds_between_host_atoms_angstrom": {"Al137–Al187": 2.79}, "largest_move_of_a_host_atom_angstrom": {"within 5 Å": 0.46, "beyond": 0.16}, "near_atoms_angstrom": {"Al137": [0.37, -1.16, -0.9], "Al187": [-1.52, 0.47, 0.36], "O100": [1.31, 0.11, -1.83], "Al108": [2.04, 1.23, -0.61], "O236": [1.97, -1.13, 1.12], "O144": [-0.61, 1.96, 1.54], "O176": [-0.9, -1.84, -2.06], "O143": [-2.03, 2.04, -0.39], "O243": [2.21, 1.48, 1.23], "O203": [-2.09, -0.01, 2.09], "Al156": [2.03, 0.09, 2.36], "O152": [-3.05, -0.27, -0.62], "Al131": [-0.9, 1.04, 2.97], "O189": [1.49, -2.69, -1.25], "O85": [0.58, 0.1, 3.39], "O199": [1.73, 2.83, -1.02], "Al113": [-2.61, -1.42, -1.91], "O94": [3.8, 1.03, -0.9]}}, "r²SCAN": {"bonds_angstrom": {"Al137": {"O100": 1.83, "O176": 1.86, "O189": 1.93, "Al187": 2.78}, "Al187": {"O143": 1.82, "O203": 1.88, "O152": 1.97, "O144": 2.16, "Al137": 2.78}, "Al108": {"O199": 1.69, "O94": 1.8, "O100": 1.8, "O243": 1.85}}, "distances_across_the_vacancy_angstrom": {"Al137–Al108": {"now": 2.93, "clean": 2.69}, "Al137–Al187": {"now": 2.78, "clean": 3.24}, "Al187–Al108": {"now": 3.76, "clean": 3.43}}, "new_bonds_between_host_atoms_angstrom": {"Al137–Al187": 2.78}, "largest_move_of_a_host_atom_angstrom": {"within 5 Å": 0.48, "beyond": 0.16}}}, "electrons": {"HSE06": {"oxide_edges_nearest_the_defect_in_the_clean_stack_eV": {"valence": -4.02, "conduction": 1.41}, "those_edges_as_the_layer_of_defects_shifts_them_eV": {"valence": -3.98, "conduction": 1.45}, "peaks_that_it_adds_in_that_gap": [{"eV": -1.76, "state": "filled", "states_on_the_near_atoms": 1.8, "mostly_on": ["Al187", "Al137"]}], "bader_electrons_gained_by_the_electrode": 0.01, "bader_charges": {"Al137": 1.82, "Al187": 1.81, "Al108": 2.57}, "their_changes_from_the_clean_stack": {"Al137": -0.75, "Al187": -0.77, "Al108": -0.02}, "spin_on_the_near_atoms_muB": 0.0, "shift_of_the_oxide's_bands_eV_by_distance_from_that_interface": {"4 Å": 0.0, "6 Å": 0.0, "10 Å": 0.04, "13 Å": -0.02, "15 Å": 0.01}}, "LAK": {"oxide_edges_nearest_the_defect_in_the_clean_stack_eV": {"valence": -3.3, "conduction": 1.18}, "those_edges_as_the_layer_of_defects_shifts_them_eV": {"valence": -3.28, "conduction": 1.2}, "peaks_that_it_adds_in_that_gap": [{"eV": -1.53, "state": "filled", "states_on_the_near_atoms": 1.8, "mostly_on": ["Al187", "Al137"]}], "bader_electrons_gained_by_the_electrode": 0.0, "bader_charges": {"Al137": 1.89, "Al187": 1.73, "Al108": 2.59}, "their_changes_from_the_clean_stack": {"Al137": -0.7, "Al187": -0.87, "Al108": -0.02}, "spin_on_the_near_atoms_muB": 0.0, "shift_of_the_oxide's_bands_eV_by_distance_from_that_interface": {"4 Å": -0.01, "6 Å": -0.01, "10 Å": 0.03, "13 Å": -0.03, "15 Å": 0.01}}, "r²SCAN": {"oxide_edges_nearest_the_defect_in_the_clean_stack_eV": {"valence": -3.2, "conduction": 1.18}, "those_edges_as_the_layer_of_defects_shifts_them_eV": {"valence": -3.17, "conduction": 1.2}, "peaks_that_it_adds_in_that_gap": [{"eV": -1.37, "state": "filled", "states_on_the_near_atoms": 1.8, "mostly_on": ["Al187", "Al137"]}], "bader_electrons_gained_by_the_electrode": 0.01, "bader_charges": {"Al137": 1.89, "Al187": 1.75, "Al108": 2.58}, "their_changes_from_the_clean_stack": {"Al137": -0.69, "Al187": -0.84, "Al108": -0.02}, "spin_on_the_near_atoms_muB": 0.0, "shift_of_the_oxide's_bands_eV_by_distance_from_that_interface": {"4 Å": 0.0, "6 Å": -0.01, "10 Å": 0.02, "13 Å": -0.03, "15 Å": 0.01}}}, "run_times": ["search of the defect's forms with the learned potential PET-MAD, 3 runs (258 to 260 atoms): 288 to 701 s each on 16 vCPUs (AMD EPYC).", "relaxation with r²SCAN, 17 runs (259 to 260 atoms): 66 to 421 s each on 16 vCPUs (AMD EPYC, Intel Xeon).", "single point with r²SCAN, 8 runs (258 to 260 atoms): 133 to 1,264 s each on 32 vCPUs (AMD EPYC, Intel Xeon).", "relaxation with r²SCAN, 6 runs (258 atoms): 192 to 1,222 s each on 32 vCPUs (AMD EPYC, Intel Xeon).", "relaxations with a learned potential, and not DFT, 3 runs (258 to 260 atoms): 9 to 16 s each on one shared H100.", "single point with HSE06, 5 runs (258 to 260 atoms): 111 to 151 s each on one H200.", "relaxation with HSE06, 4 runs (258 to 259 atoms): 29 to 77 s each on one H200.", "single point with LAK, 4 runs (258 to 260 atoms): 511 to 948 s each on 32 vCPUs (AMD EPYC, Intel Xeon).", "survey of an interstitial's places with the learned potential PET-MAD, 2 runs (260 atoms): 118 to 129 s each on 16 vCPUs (AMD EPYC, Intel Xeon).", "single point with PBEsol, 3 runs (259 to 260 atoms): 203 to 451 s each on 32 vCPUs (AMD EPYC, Intel Xeon)."]}